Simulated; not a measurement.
{"formula": "Ra2BiAmO6", "space_group": "C2/m", "property": "effective masses", "method": {"name": "r²SCAN without spin–orbit coupling or phonons, as the bare bands' conductivity masses, averaged over each edge's carriers at 300 K", "program": "The DFT code and BoltzTraP2 26.3.1", "known_error": "We have no test on magnets or on f bands, whose masses depend strongly on the functional."}, "notes": ["A carrier's mass is the harmonic mean over directions.", "The distance to the next band is the least at one k-point, among the states within 0.1 eV of the edge.", "The moments are held in their order, which a real crystal may have lost at 300 K. Another order, even of nearly the same energy, can halve or double a heavy mass.", "In reality an actinide's 5f bands are much changed by spin–orbit coupling and by correlation, which are left out, so the figures for any edge that is made of them are only a rough guide.", "The remaining notes are on the crystal's structure and ground state.", "Nearly all the compounds of Am and Ra from which the hull is built are copies of like elements' compounds, so a missing competing phase is likelier than usual.", "A partly filled 5f shell has several states in r²SCAN, and a calculation can end in one that is up to 0.1 eV per atom above the lowest, with another gap and another ranking of the magnetic orders. In our tests against measurement, r²SCAN bound trivalent americium too weakly, by about 0.8 eV for each Am atom, and tetravalent by 0.4. So it can make americium divalent where it really isn't.", "The ground state's moments on americium are the spins alone, without the orbital moments that spin–orbit coupling brings. In trivalent americium, the usual kind, the orbital moment cancels the spin, so americium may really have no moment.", "r²SCAN puts the filled 5f levels of americium too high and the empty ones too low, so the real gap may be much wider than r²SCAN's, as it was by 1.5 to 2 eV in our tests of three dioxides.", "r²SCAN can choose the wrong magnetic order, or give one to a crystal that really has none."], "caution": "The crystal's structure or ground state is in some doubt; see the notes after the results.", "values": {"electron_mass_mₑ": 2.6, "electron_masses_by_direction_mₑ": {"along b": 1.3, "at 15° from the normal to the ab plane": 2.8, "at 15° from a": 41}, "electron_density_of_states_mass_mₑ": 5.4, "effective_density_of_conduction_states_at_300_K_per_cm3": 3.2e+20, "distance_to_the_next_conduction_band_of_its_spin_eV": 0.09, "hole_mass_mₑ": 0.79, "hole_masses_by_direction_mₑ": {"at 9° from the normal to the ab plane": 0.71, "along b": 0.8, "at 9° from a": 0.88}, "hole_density_of_states_mass_mₑ": 0.84, "effective_density_of_valence_states_at_300_K_per_cm3": 1.9e+19, "distance_to_the_next_valence_band_of_its_spin_eV": 0.25}, "structure": {"cell": {"a": 10.837, "b": 6.245, "c": 6.279, "beta": 125.47}, "sites": [["Ra", "4i", 0.2498, 0, 0.752], ["Bi", "2a", 0, 0, 0], ["Am", "2d", 0, 0.5, 0.5], ["O", "4i", 0.2582, 0, 0.3024], ["O", "8j", 0.024, 0.2573, 0.7654]], "relaxed_in": "r²SCAN", "starting_structure": "a guess, made by putting other elements into another crystal's structure, with its cell estimated from like compounds, by learned potentials and a fit to DFT's volumes"}, "ground_state": {"method": "r²SCAN", "program": "dft", "energy_above_hull_meV_per_atom": 0, "magnetic_order": "antiferromagnetic"}, "notes_on_the_results": {"notes": ["The magnetic cell is twice as large as the crystal's primitive cell. That folds the bands, so the next band can be the same one, brought from another wavevector.", "The remaining notes are on the crystal's structure and ground state.", "One compound that might be among its lowest competing phases, Ra₁₀Bi₉AmO₃₀ (structure by analogy, space group P-1, with 50 atoms in its primitive cell), went uncalculated, so the energy above the hull may be too low."]}, "run_times": {"this_property": ["r²SCAN single point with band energies, 6 runs (20 atoms, 108 k-points, spin-polarised): from 51 s (bands at 7 k-points) to 3.9 min (bands at 262 k-points) on 16 vCPUs (Intel Xeon), summing to 14 min.", "BoltzTraP2, band interpolation and Boltzmann transport (20 atoms, 14 bands, 560 irreducible k-points): 21 s on 4 vCPUs (AMD EPYC).", "Together these used 3.8 vCPU-hours."]}}